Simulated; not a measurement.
{"formula": "SrRu3Sn6", "space_group": "Cmcm", "property": "electric field gradients and quadrupole couplings", "method": {"name": "r²SCAN", "program": "dft", "known_error": "In our tests on 74 crystals, 83 quadrupole couplings of various elements lay typically 10% from the measured ones, and within 25% four times in five, though small ones can be far off."}, "notes": ["The gradients are for atoms at rest. Vzz is the tensor's principal value of largest size. A coupling is the size of eQVzz/h, for the isotope's tabulated quadrupole moment Q (Stone, IAEA, INDC(NDS)-0833, 2021). A site's number counts its element's sites in the structure's order.", "Spin–orbit coupling is left out, which can move the gradients at and beside Sn. In our tests it moved some heavy elements' by next to nothing, and Bi's in Bi₂Se₃ by over half."], "caution": "Some of these results are doubtful; see the notes after them.", "values": {"sites": {"Sr": {"Vzz_1e21_V_per_m2": -2.52, "asymmetry": 0.57, "isotope": "87Sr", "quadrupole_coupling_size_MHz": 18.5, "highest_NQR_line_MHz": 3.01}, "Ru1": {"Vzz_1e21_V_per_m2": 2.6, "asymmetry": 0.34, "Vzz_axis": "along a", "isotope": "101Ru", "quadrupole_coupling_size_MHz": 29.0, "highest_NQR_line_MHz": 8.5}, "Ru2": {"Vzz_1e21_V_per_m2": -4.85, "asymmetry": 0.08, "Vzz_axis": "towards a neighbouring Sn", "isotope": "101Ru", "quadrupole_coupling_size_MHz": 53.9, "highest_NQR_line_MHz": 16.2}, "Sn1": {"Vzz_1e21_V_per_m2": 20.1, "asymmetry": 0.43}, "Sn2": {"Vzz_1e21_V_per_m2": -38.5, "asymmetry": 0.9}, "Sn3": {"Vzz_1e21_V_per_m2": 19.5, "asymmetry": 0.81}, "Sn4": {"Vzz_1e21_V_per_m2": 26.1, "asymmetry": 0.17}}}, "structure": {"cell": {"a": 8.077, "b": 26.203, "c": 4.413}, "sites": [["Sr", "4c", 0, 0.0913, 0.25], ["Ru", "4c", 0, 0.537, 0.25], ["Ru", "8g", 0.1887, 0.716, 0.25], ["Sn", "4c", 0, 0.2519, 0.25], ["Sn", "4c", 0, 0.6346, 0.25], ["Sn", "8g", 0.1885, 0.8246, 0.25], ["Sn", "8g", 0.197, 0.4523, 0.25]], "relaxed_in": "r²SCAN", "starting_structure": "a guess, made by putting other elements into another crystal's structure, and relaxing or resizing it with learned potentials"}, "ground_state": {"method": "r²SCAN", "program": "dft", "energy_above_hull_meV_per_atom": 4, "magnetic_order": "none"}, "notes_on_the_results": {"notes": ["By Löwdin's projections, Ru1's d orbitals hold 7.59 electrons, and dxy + dx²−y² − (dxz + dyz)/2 − dz² is −0.23, with z along the axis of Vzz; Ru2's d orbitals hold 7.62 electrons, and dxy + dx²−y² − (dxz + dyz)/2 − dz² is −0.05, with z along the axis of Vzz. These counts move charge from anions to cations, so they compare only between sites with like neighbours, and to about 0.03 electron. A positive imbalance makes Vzz more positive, but uneven p orbitals, which aren't counted, often outweigh it.", "At Sr, Sn1, Sn2, Sn3 and Sn4, a coarser mesh of k-points may change the gradient by up to a quarter, or by 0.04 × 10²¹ V/m² where it is small.", "Where the asymmetry is near 1, Vzz's sign and axis say little."]}, "run_times": {"this_property": ["r²SCAN single point with electric field gradients, 2 runs (20 atoms): 34 s (192 k-points) and 58 s (440 k-points) on 16 vCPUs (Intel Xeon).", "r²SCAN single point (20 atoms, 192 k-points): 73 s on 16 vCPUs (Intel Xeon).", "Together these used 44 vCPU-minutes."]}}